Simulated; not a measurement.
{"material": "amorphous Ti₀.₆Zr₀.₄O₂ on 3C-SiC", "family": "amorphous insulators on silicon, germanium and other cubic channels", "design": {"channel": "3C-SiC", "host": "Ti", "guest": "Zr", "share": 0.4, "nitrogen": 0}, "what": "one periodic stack of amorphous Ti₀.₆Zr₀.₄O₂ and 3C-SiC(001), with two interfaces", "formula": "Ti16Zr11C60O74Si70", "method": "A stack is periodic, with two abrupt interfaces on 3C-SiC(001), and has no native oxide, interlayer, hydrogen or fixed charge. Both of the channel's faces end in Si. The insulator has just enough extra anions to take the electrons of the faces' cut bonds. The insulator was melted and quenched between the faces by the learned potential PET-MAD, with every mass set to 25 u, under restraints that keep the channel whole, its back bonds free of anions, the anions apart and the film unpolarised. Then r²SCAN relaxed it for up to about eight steps at one k-point, with the channel's inner planes held, and lined up the two sides by the potentials at their atoms. The insulator's edges are medians over 6 cells of the glass alone, which PET-MAD quenched and r²SCAN relaxed. They are from PBE0 with 1/ε∞ of exact exchange, in one snapshot of PET-MAD's zero-point and 300 K vibrations. The channel's edges are HSE06's at r²SCAN's lattice, with the valence edge raised as spin–orbit coupling raises r²SCAN's. The code is our DFT code, but for the channel's lattice and spin–orbit shift and the glass's ε∞, which are VASP's.", "check_against_measurements": {"summary": "This method failed its check, against internal photoemission from one group on 12 channels and photoemission from seven groups on silicon. Between channels, a change in the insulator's conduction edge over the channel's valence edge was 0.68 eV off (root mean square), where 0.5 was allowed and predicting no change gives 0.70. A change of insulator was 0.69 eV off for electrons, against 0.64, and 0.87 for holes, against 0.92. Without silica, both were about twice as far off as predicting no change. Against internal photoemission, the conduction edges of insulators other than silica lay 0.5 eV too low on silicon, on average, and 0.5 eV too high on germanium. Barriers for holes were 0.7 eV too high on average, and Al₂O₃'s and HfO₂'s on silicon 0.9 to 2.3 eV too high. Nine of the alloy channels weren't compared, SiGe among them. The channel's gap, which the barrier for electrons subtracts, is unchecked, as are the density, the permittivity and the bonds.", "properties": {}}, "caveats": ["The potential feels no long-range field, and it sets where the ions near the interface end up, and so the interface's dipole. Melting eight pairs again in r²SCAN moved their mean barriers by up to 0.7 eV, and the standard errors leave that out.", "A stack has a gap if r²SCAN gives it over 0.3 eV at its one k-point. The others are averaged in, and the mean is unsound if they are the majority.", "By our own rule, a cell is partly crystallised if its cations' strongest Bragg peak is over half a perfect crystal's. Glassy ones have 0.15 to 0.4 of it, and some lie between.", "The hybrid's gaps of these glasses can miss those of real films by about 2 eV either way. Silica's is 9.9 eV against a measured 8.9 (Afanas'ev and Stesmans, 2000)."], "this_stack": {"electron_barrier_ev": 0.797, "hole_barrier_ev": 1.951, "r2scan_gap_at_one_k_point_ev": 1.932}, "mean_of_all_stacks": {"electron_barrier_ev": 1.123, "hole_barrier_ev": 1.625, "percent_with_a_gap": 100.0}, "partly_crystallised": false, "strongest_bragg_peak_of_the_cations": 0.323, "mean_atom_of_the_channel_faces": {"bonds_to_insulator_anions": 2.0, "bonds_to_insulator_cations": 0.0, "bonds_along_the_face": 0.0, "share_with_under_four_bonds": 0.0}, "largest_force_left_ev_angstrom": 0.092, "quench_ps": 13.8, "structure_from_learned_potential": {"lattice_angstrom": [[8.708, 4.354, 0.0], [-4.354, 8.708, 0.0], [0.0, 0.0, 31.601]], "sites_fractional": [["Si", 0.031, 0.0201, 0.418], ["Si", 0.3172, 0.105, 0.4088], ["Si", 0.1846, 0.3957, 0.4101], ["Si", 0.4677, 0.4857, 0.411], ["Si", 0.3853, 0.7939, 0.4084], ["Si", 0.6636, 0.8989, 0.4181], ["Si", 0.6012, 0.2009, 0.4099], ["Si", 0.8952, 0.3007, 0.411], ["Si", 0.8186, 0.6176, 0.425], ["Si", 0.1065, 0.7046, 0.4097], ["C", 0.2492, 0.2505, 0.3766], ["C", 0.3519, 0.9496, 0.3759], ["C", 0.4421, 0.643, 0.3775], ["C", 0.5438, 0.3486, 0.3772], ["C", 0.6474, 0.0459, 0.3788], ["C", 0.7462, 0.7531, 0.3859], ["C", 0.8437, 0.4596, 0.3828], ["C", 0.953, 0.1498, 0.3794], ["C", 0.0502, 0.8602, 0.3807], ["C", 0.146, 0.5503, 0.3769], ["Si", 0.0991, 0.1992, 0.3435], ["Si", 0.1984, 0.9024, 0.3437], ["Si", 0.2956, 0.5975, 0.3427], ["Si", 0.3979, 0.2995, 0.3427], ["Si", 0.5014, 0.9991, 0.343], ["Si", 0.5998, 0.6971, 0.3464], ["Si", 0.6977, 0.4043, 0.3457], ["Si", 0.8013, 0.0964, 0.3454], ["Si", 0.8971, 0.8043, 0.3473], ["Si", 0.9939, 0.5019, 0.3449], ["C", 0.15, 0.05, 0.31], ["C", 0.45, 0.15, 0.31], ["C", 0.35, 0.45, 0.31], ["C", 0.65, 0.55, 0.31], ["C", 0.55, 0.85, 0.31], ["C", 0.85, 0.95, 0.31], ["C", 0.75, 0.25, 0.31], ["C", 0.05, 0.35, 0.31], ["C", 0.95, 0.65, 0.31], ["C", 0.25, 0.75, 0.31], ["Si", 0.0, 0.0, 0.2756], ["Si", 0.3, 0.1, 0.2756], ["Si", 0.2, 0.4, 0.2756], ["Si", 0.5, 0.5, 0.2756], ["Si", 0.4, 0.8, 0.2756], ["Si", 0.7, 0.9, 0.2756], ["Si", 0.6, 0.2, 0.2756], ["Si", 0.9, 0.3, 0.2756], ["Si", 0.8, 0.6, 0.2756], ["Si", 0.1, 0.7, 0.2756], ["C", 0.25, 0.25, 0.2411], ["C", 0.35, 0.95, 0.2411], ["C", 0.45, 0.65, 0.2411], ["C", 0.55, 0.35, 0.2411], ["C", 0.65, 0.05, 0.2411], ["C", 0.75, 0.75, 0.2411], ["C", 0.85, 0.45, 0.2411], ["C", 0.95, 0.15, 0.2411], ["C", 0.05, 0.85, 0.2411], ["C", 0.15, 0.55, 0.2411], ["Si", 0.1, 0.2, 0.2067], ["Si", 0.2, 0.9, 0.2067], ["Si", 0.3, 0.6, 0.2067], ["Si", 0.4, 0.3, 0.2067], ["Si", 0.5, 1.0, 0.2067], ["Si", 0.6, 0.7, 0.2067], ["Si", 0.7, 0.4, 0.2067], ["Si", 0.8, 0.1, 0.2067], ["Si", 0.9, 0.8, 0.2067], ["Si", 1.0, 0.5, 0.2067], ["C", 0.15, 0.05, 0.1722], ["C", 0.45, 0.15, 0.1722], ["C", 0.35, 0.45, 0.1722], ["C", 0.65, 0.55, 0.1722], ["C", 0.55, 0.85, 0.1722], ["C", 0.85, 0.95, 0.1722], ["C", 0.75, 0.25, 0.1722], ["C", 0.05, 0.35, 0.1722], ["C", 0.95, 0.65, 0.1722], ["C", 0.25, 0.75, 0.1722], ["Si", 0.0, 0.0, 0.1378], ["Si", 0.3, 0.1, 0.1378], ["Si", 0.2, 0.4, 0.1378], ["Si", 0.5, 0.5, 0.1378], ["Si", 0.4, 0.8, 0.1378], ["Si", 0.7, 0.9, 0.1378], ["Si", 0.6, 0.2, 0.1378], ["Si", 0.9, 0.3, 0.1378], ["Si", 0.8, 0.6, 0.1378], ["Si", 0.1, 0.7, 0.1378], ["C", 0.25, 0.25, 0.1033], ["C", 0.35, 0.95, 0.1033], ["C", 0.45, 0.65, 0.1033], ["C", 0.55, 0.35, 0.1033], ["C", 0.65, 0.05, 0.1033], ["C", 0.75, 0.75, 0.1033], ["C", 0.85, 0.45, 0.1033], ["C", 0.95, 0.15, 0.1033], ["C", 0.05, 0.85, 0.1033], ["C", 0.15, 0.55, 0.1033], ["Si", 0.1005, 0.2041, 0.0692], ["Si", 0.1974, 0.9021, 0.0701], ["Si", 0.2964, 0.6005, 0.0673], ["Si", 0.4035, 0.3005, 0.0672], ["Si", 0.5023, 0.9984, 0.0702], ["Si", 0.5999, 0.6982, 0.0696], ["Si", 0.6954, 0.3982, 0.067], ["Si", 0.7973, 0.1012, 0.0687], ["Si", 0.8995, 0.8013, 0.0704], ["Si", 0.0023, 0.5032, 0.0679], ["C", 0.1489, 0.0538, 0.0363], ["C", 0.4553, 0.1438, 0.0346], ["C", 0.3511, 0.4514, 0.0299], ["C", 0.6471, 0.551, 0.0329], ["C", 0.5505, 0.8484, 0.0365], ["C", 0.8506, 0.9503, 0.0364], ["C", 0.7428, 0.2472, 0.0308], ["C", 0.0537, 0.3536, 0.0313], ["C", 0.9477, 0.6552, 0.0356], ["C", 0.2417, 0.7553, 0.0343], ["Si", 0.9948, 0.0153, 0.0029], ["Si", 0.3038, 0.0883, 0.0041], ["Si", 0.2093, 0.3798, 0.9946], ["Si", 0.4946, 0.5341, 0.9959], ["Si", 0.3946, 0.8127, 0.0037], ["Si", 0.7067, 0.8825, 0.0033], ["Si", 0.6009, 0.1611, 0.9943], ["Si", 0.897, 0.3029, 0.0003], ["Si", 0.8029, 0.5973, 0.0011], ["Si", 0.0825, 0.7316, 0.9997], ["O", 0.0412, 0.3488, 0.4354], ["O", 0.3025, 0.0073, 0.5276], ["O", 0.1099, 0.4052, 0.8634], ["Zr", 0.2465, 0.3955, 0.8189], ["Zr", 0.1729, 0.3259, 0.6448], ["Ti", 0.8125, 0.7059, 0.5348], ["O", 0.2869, 0.2057, 0.7965], ["O", 0.6136, 0.7588, 0.5286], ["O", 0.2087, 0.9059, 0.7998], ["O", 0.8802, 0.8712, 0.5406], ["O", 0.0933, 0.4271, 0.7686], ["O", 0.7802, 0.2631, 0.514], ["O", 0.7137, 0.9557, 0.4627], ["O", 0.4006, 0.3628, 0.8635], ["O", 0.9671, 0.5772, 0.542], ["O", 0.5286, 0.466, 0.951], ["Zr", 0.8174, 0.0491, 0.5091], ["Ti", 0.7568, 0.9584, 0.801], ["O", 0.8519, 0.4512, 0.9755], ["O", 0.7543, 0.7419, 0.9769], ["O", 0.4577, 0.8753, 0.5981], ["Ti", 0.8466, 0.3467, 0.6465], ["O", 0.7838, 0.4752, 0.7897], ["Ti", 0.608, 0.2675, 0.5487], ["O", 0.145, 0.0965, 0.727], ["Ti", 0.653, 0.5242, 0.6014], ["O", 0.4578, 0.1524, 0.4349], ["O", 0.2063, 0.5588, 0.6341], ["Ti", 0.5606, 0.599, 0.4988], ["O", 0.9128, 0.9265, 0.6792], ["Zr", 0.3994, 0.8326, 0.5378], ["O", 0.5166, 0.8339, 0.4371], ["O", 0.0168, 0.4151, 0.6055], ["O", 0.8879, 0.6383, 0.72], ["Zr", 0.5445, 0.2733, 0.6749], ["O", 0.8673, 0.5897, 0.8797], ["O", 0.2908, 0.5948, 0.8039], ["O", 0.0795, 0.6293, 0.9614], ["O", 0.2512, 0.2323, 0.5945], ["Zr", 0.4015, 0.3378, 0.9231], ["O", 0.3521, 0.3296, 0.6749], ["O", 0.773, 0.3625, 0.5887], ["Ti", 0.2665, 0.0507, 0.7684], ["O", 0.0038, 0.6787, 0.7976], ["O", 0.4312, 0.9842, 0.7457], ["Ti", 0.3432, 0.6944, 0.6275], ["Ti", 0.4834, 0.9062, 0.6974], ["O", 0.7477, 0.2473, 0.4332], ["O", 0.7392, 0.9642, 0.6147], ["Ti", 0.7079, 0.2955, 0.7781], ["O", 0.35, 0.7945, 0.6759], ["O", 0.5522, 0.2301, 0.6049], ["O", 0.6469, 0.8184, 0.6956], ["O", 0.9413, 0.1234, 0.5641], ["Zr", 0.9403, 0.9761, 0.6139], ["O", 0.9488, 0.1573, 0.9764], ["O", 0.6864, 0.4448, 0.6582], ["O", 0.246, 0.7531, 0.4348], ["O", 0.6658, 0.0158, 0.9757], ["O", 0.3487, 0.9512, 0.9771], ["O", 0.4391, 0.6812, 0.9764], ["O", 0.6234, 0.0689, 0.5457], ["O", 0.8654, 0.2647, 0.7495], ["Zr", 0.9537, 0.1144, 0.7084], ["Ti", 0.1754, 0.7301, 0.8175], ["O", 0.1516, 0.7075, 0.8739], ["O", 0.5106, 0.0615, 0.6638], ["O", 0.263, 0.2226, 0.9753], ["Ti", 0.8149, 0.807, 0.7208], ["O", 0.1284, 0.2901, 0.5189], ["O", 0.5983, 0.4791, 0.544], ["O", 0.9777, 0.659, 0.4384], ["Ti", 0.0831, 0.6259, 0.5898], ["Ti", 0.5753, 0.0274, 0.6046], ["O", 0.0424, 0.8801, 0.9766], ["O", 0.5826, 0.2975, 0.7366], ["O", 0.7105, 0.7877, 0.7769], ["O", 0.186, 0.0591, 0.4363], ["O", 0.0199, 0.7802, 0.6103], ["O", 0.4861, 0.5878, 0.6197], ["O", 0.3239, 0.4408, 0.4356], ["O", 0.9575, 0.0297, 0.4632], ["O", 0.7655, 0.6346, 0.4758], ["Zr", 0.0551, 0.5578, 0.9022], ["O", 0.6875, 0.138, 0.8084], ["O", 0.0333, 0.1468, 0.6456], ["Zr", 0.8265, 0.6643, 0.8234], ["O", 0.579, 0.5086, 0.4469], ["O", 0.8738, 0.9761, 0.7552], ["Ti", 0.2754, 0.1945, 0.539], ["O", 0.3913, 0.6608, 0.5009], ["O", 0.5354, 0.2078, 0.95], ["Ti", 0.941, 0.4606, 0.7447], ["O", 0.8247, 0.8717, 0.8443], ["O", 0.7641, 0.6602, 0.5914], ["O", 0.2515, 0.7191, 0.5726], ["O", 0.9888, 0.3778, 0.6877], ["O", 0.4406, 0.2711, 0.5238], ["Zr", 0.9513, 0.3336, 0.5474], ["O", 0.2209, 0.4355, 0.9455], ["O", 0.7735, 0.1975, 0.669]]}, "structure_after_r2scan": {"lattice_angstrom": [[8.708, 4.354, 0.0], [-4.354, 8.708, 0.0], [0.0, 0.0, 31.601]], "sites_fractional": [["Si", 0.0377, 0.0152, 0.4156], ["Si", 0.3196, 0.1052, 0.4082], ["Si", 0.1904, 0.396, 0.4107], ["Si", 0.4734, 0.4889, 0.4106], ["Si", 0.3882, 0.7954, 0.4091], ["Si", 0.669, 0.8936, 0.4184], ["Si", 0.6037, 0.201, 0.4106], ["Si", 0.8992, 0.2984, 0.4118], ["Si", 0.8263, 0.6039, 0.4229], ["Si", 0.1115, 0.7054, 0.4095], ["C", 0.2514, 0.2514, 0.3767], ["C", 0.354, 0.9495, 0.376], ["C", 0.4438, 0.645, 0.3776], ["C", 0.5464, 0.3484, 0.3774], ["C", 0.6507, 0.0446, 0.3801], ["C", 0.7486, 0.7479, 0.3863], ["C", 0.8489, 0.4554, 0.3822], ["C", 0.9553, 0.1485, 0.3798], ["C", 0.0548, 0.8585, 0.3796], ["C", 0.1491, 0.5497, 0.3774], ["Si", 0.1009, 0.1997, 0.3437], ["Si", 0.2014, 0.9025, 0.3433], ["Si", 0.2976, 0.598, 0.3429], ["Si", 0.3997, 0.3002, 0.3428], ["Si", 0.5035, 0.999, 0.3434], ["Si", 0.6009, 0.6972, 0.3464], ["Si", 0.6995, 0.4033, 0.3456], ["Si", 0.8025, 0.0964, 0.3457], ["Si", 0.899, 0.8028, 0.3472], ["Si", 0.9973, 0.5013, 0.3447], ["C", 0.15, 0.05, 0.31], ["C", 0.45, 0.15, 0.31], ["C", 0.35, 0.45, 0.31], ["C", 0.65, 0.55, 0.31], ["C", 0.55, 0.85, 0.31], ["C", 0.85, 0.95, 0.31], ["C", 0.75, 0.25, 0.31], ["C", 0.05, 0.35, 0.31], ["C", 0.95, 0.65, 0.31], ["C", 0.25, 0.75, 0.31], ["Si", 0.0, 0.0, 0.2756], ["Si", 0.3, 0.1, 0.2756], ["Si", 0.2, 0.4, 0.2756], ["Si", 0.5, 0.5, 0.2756], ["Si", 0.4, 0.8, 0.2756], ["Si", 0.7, 0.9, 0.2756], ["Si", 0.6, 0.2, 0.2756], ["Si", 0.9, 0.3, 0.2756], ["Si", 0.8, 0.6, 0.2756], ["Si", 0.1, 0.7, 0.2756], ["C", 0.25, 0.25, 0.2411], ["C", 0.35, 0.95, 0.2411], ["C", 0.45, 0.65, 0.2411], ["C", 0.55, 0.35, 0.2411], ["C", 0.65, 0.05, 0.2411], ["C", 0.75, 0.75, 0.2411], ["C", 0.85, 0.45, 0.2411], ["C", 0.95, 0.15, 0.2411], ["C", 0.05, 0.85, 0.2411], ["C", 0.15, 0.55, 0.2411], ["Si", 0.1, 0.2, 0.2067], ["Si", 0.2, 0.9, 0.2067], ["Si", 0.3, 0.6, 0.2067], ["Si", 0.4, 0.3, 0.2067], ["Si", 0.5, 1.0, 0.2067], ["Si", 0.6, 0.7, 0.2067], ["Si", 0.7, 0.4, 0.2067], ["Si", 0.8, 0.1, 0.2067], ["Si", 0.9, 0.8, 0.2067], ["Si", 1.0, 0.5, 0.2067], ["C", 0.15, 0.05, 0.1722], ["C", 0.45, 0.15, 0.1722], ["C", 0.35, 0.45, 0.1722], ["C", 0.65, 0.55, 0.1722], ["C", 0.55, 0.85, 0.1722], ["C", 0.85, 0.95, 0.1722], ["C", 0.75, 0.25, 0.1722], ["C", 0.05, 0.35, 0.1722], ["C", 0.95, 0.65, 0.1722], ["C", 0.25, 0.75, 0.1722], ["Si", 0.0, 0.0, 0.1378], ["Si", 0.3, 0.1, 0.1378], ["Si", 0.2, 0.4, 0.1378], ["Si", 0.5, 0.5, 0.1378], ["Si", 0.4, 0.8, 0.1378], ["Si", 0.7, 0.9, 0.1378], ["Si", 0.6, 0.2, 0.1378], ["Si", 0.9, 0.3, 0.1378], ["Si", 0.8, 0.6, 0.1378], ["Si", 0.1, 0.7, 0.1378], ["C", 0.25, 0.25, 0.1033], ["C", 0.35, 0.95, 0.1033], ["C", 0.45, 0.65, 0.1033], ["C", 0.55, 0.35, 0.1033], ["C", 0.65, 0.05, 0.1033], ["C", 0.75, 0.75, 0.1033], ["C", 0.85, 0.45, 0.1033], ["C", 0.95, 0.15, 0.1033], ["C", 0.05, 0.85, 0.1033], ["C", 0.15, 0.55, 0.1033], ["Si", 0.1011, 0.2032, 0.0692], ["Si", 0.1972, 0.9008, 0.0699], ["Si", 0.2972, 0.5997, 0.0676], ["Si", 0.4044, 0.2991, 0.0678], ["Si", 0.5024, 0.998, 0.0701], ["Si", 0.5998, 0.6981, 0.0696], ["Si", 0.6959, 0.3982, 0.0671], ["Si", 0.7971, 0.1006, 0.0687], ["Si", 0.9004, 0.8005, 0.07], ["Si", 0.003, 0.5029, 0.0677], ["C", 0.1489, 0.0526, 0.0365], ["C", 0.4549, 0.1434, 0.0349], ["C", 0.3544, 0.4494, 0.0316], ["C", 0.6475, 0.5509, 0.0333], ["C", 0.5505, 0.848, 0.0366], ["C", 0.8505, 0.9497, 0.0365], ["C", 0.7429, 0.2469, 0.0311], ["C", 0.0556, 0.3531, 0.0316], ["C", 0.9495, 0.6543, 0.0347], ["C", 0.2417, 0.7534, 0.034], ["Si", 0.9949, 0.015, 0.0033], ["Si", 0.3036, 0.0871, 0.0043], ["Si", 0.2165, 0.3758, 0.9971], ["Si", 0.4953, 0.5311, 0.9968], ["Si", 0.3951, 0.8106, 0.004], ["Si", 0.7064, 0.8828, 0.0035], ["Si", 0.6005, 0.1611, 0.995], ["Si", 0.8978, 0.3027, 0.0007], ["Si", 0.8023, 0.597, 0.0012], ["Si", 0.0836, 0.7305, 0.9986], ["O", 0.0459, 0.3482, 0.4365], ["O", 0.3598, 0.978, 0.5256], ["O", 0.2304, 0.384, 0.8716], ["Zr", 0.3435, 0.3789, 0.8193], ["Zr", 0.2522, 0.284, 0.6415], ["Ti", 0.8827, 0.648, 0.5295], ["O", 0.3848, 0.1894, 0.7948], ["O", 0.6678, 0.7203, 0.527], ["O", 0.3056, 0.8937, 0.8067], ["O", 0.9445, 0.8146, 0.5306], ["O", 0.1757, 0.3985, 0.7699], ["O", 0.8327, 0.211, 0.5157], ["O", 0.7279, 0.9317, 0.4641], ["O", 0.4939, 0.3528, 0.8624], ["O", 0.0394, 0.5344, 0.5401], ["O", 0.5318, 0.4635, 0.9519], ["Zr", 0.851, 0.9923, 0.5101], ["Ti", 0.8407, 0.9239, 0.8006], ["O", 0.8513, 0.4501, 0.977], ["O", 0.7533, 0.7421, 0.9773], ["O", 0.5215, 0.8378, 0.5989], ["Ti", 0.9247, 0.3141, 0.6439], ["O", 0.8747, 0.438, 0.7861], ["Ti", 0.6689, 0.2316, 0.5487], ["O", 0.2281, 0.0581, 0.7307], ["Ti", 0.721, 0.4869, 0.6008], ["O", 0.4588, 0.1523, 0.435], ["O", 0.274, 0.5212, 0.6303], ["Ti", 0.6034, 0.5617, 0.5007], ["O", 0.9882, 0.8897, 0.6788], ["Zr", 0.4694, 0.8099, 0.5359], ["O", 0.5184, 0.8381, 0.4381], ["O", 0.0859, 0.3585, 0.6031], ["O", 0.9723, 0.6044, 0.7219], ["Zr", 0.6234, 0.233, 0.6741], ["O", 0.9491, 0.5464, 0.8738], ["O", 0.3815, 0.5782, 0.8048], ["O", 0.082, 0.638, 0.9573], ["O", 0.3299, 0.1998, 0.5902], ["Zr", 0.4171, 0.3373, 0.9189], ["O", 0.4319, 0.2885, 0.6725], ["O", 0.8415, 0.3295, 0.587], ["Ti", 0.359, 0.0273, 0.7708], ["O", 0.1018, 0.6605, 0.7992], ["O", 0.5174, 0.9472, 0.747], ["Ti", 0.4153, 0.6622, 0.6272], ["Ti", 0.5605, 0.8655, 0.6984], ["O", 0.7499, 0.2493, 0.4343], ["O", 0.8121, 0.9203, 0.6108], ["Ti", 0.7957, 0.2591, 0.7768], ["O", 0.4231, 0.7582, 0.6767], ["O", 0.6274, 0.1891, 0.6058], ["O", 0.7244, 0.7776, 0.6956], ["O", 0.0062, 0.0771, 0.5643], ["Zr", 0.0151, 0.9393, 0.615], ["O", 0.9491, 0.1571, 0.9771], ["O", 0.763, 0.4054, 0.6578], ["O", 0.25, 0.7513, 0.4357], ["O", 0.6655, 0.0163, 0.9763], ["O", 0.3493, 0.9494, 0.9776], ["O", 0.4388, 0.6778, 0.9771], ["O", 0.6621, 0.0222, 0.5462], ["O", 0.9524, 0.2262, 0.7474], ["Zr", 0.0423, 0.0755, 0.7079], ["Ti", 0.2684, 0.7144, 0.8209], ["O", 0.2437, 0.692, 0.8769], ["O", 0.5921, 0.0206, 0.6652], ["O", 0.2614, 0.2212, 0.9759], ["Ti", 0.8937, 0.7715, 0.7204], ["O", 0.1921, 0.2527, 0.5153], ["O", 0.6518, 0.4388, 0.546], ["O", 0.98, 0.6642, 0.4374], ["Ti", 0.1593, 0.594, 0.5863], ["Ti", 0.6453, 0.9846, 0.6052], ["O", 0.0424, 0.8806, 0.977], ["O", 0.67, 0.2549, 0.7355], ["O", 0.7923, 0.7537, 0.776], ["O", 0.1888, 0.0592, 0.4355], ["O", 0.0841, 0.7425, 0.6077], ["O", 0.5573, 0.5536, 0.6226], ["O", 0.3313, 0.4418, 0.4359], ["O", 0.9686, 0.0092, 0.4614], ["O", 0.8012, 0.5757, 0.4763], ["Zr", 0.1291, 0.5499, 0.9031], ["O", 0.7786, 0.1055, 0.8083], ["O", 0.1323, 0.0953, 0.6466], ["Zr", 0.9176, 0.6298, 0.819], ["O", 0.5951, 0.5179, 0.4434], ["O", 0.9568, 0.9385, 0.7543], ["Ti", 0.3435, 0.1629, 0.5342], ["O", 0.4371, 0.6341, 0.5039], ["O", 0.5332, 0.2062, 0.9505], ["Ti", 0.0289, 0.4201, 0.7419], ["O", 0.9142, 0.8362, 0.8423], ["O", 0.8299, 0.62, 0.5872], ["O", 0.3207, 0.6925, 0.5732], ["O", 0.0736, 0.338, 0.6854], ["O", 0.5098, 0.2388, 0.5197], ["Zr", 0.0159, 0.2782, 0.5455], ["O", 0.2399, 0.4434, 0.9503], ["O", 0.8647, 0.1568, 0.6642]]}, "definitions": "The barrier for holes is the channel's valence edge less the insulator's, and that for electrons is the insulator's conduction edge less the channel's. By our own rule, the glass's valence edge passes over one filled level for every 20 anions, which in oxides usually puts it 0.2 to 0.7 eV under the highest, and with nitrogen can put it further. Its conduction edge passes over up to as many empty levels that are spread over fewer than ten atoms.", "run_times": ["r²SCAN and HSE06 on the channel's crystal in our DFT code (8 atoms): 9 s on 16 vCPUs (AMD EPYC).", "melt, quench and vibrations of the glass with PET-MAD, 6 runs (105 atoms): 2,243 to 2,755 s each on 4 vCPUs (AMD EPYC).", "r²SCAN relaxation of the glass in our DFT code, 6 runs (105 atoms): 144 to 437 s each on 16 vCPUs (AMD EPYC, Intel Xeon).", "levels of the glass in our DFT code, once with HSE06 and twice with dielectric-dependent PBE0, 6 runs (105 atoms): 324 to 544 s each on 16 vCPUs (AMD EPYC, Intel Xeon).", "melt and quench of the insulator on the channel with PET-MAD, 10 runs (231 atoms): 785 to 1,268 s each on 16 vCPUs (AMD EPYC, Intel Xeon).", "r²SCAN relaxation of the stack in our DFT code, 10 runs (231 atoms): 111 to 194 s each on 16 vCPUs (AMD EPYC, Intel Xeon)."]}